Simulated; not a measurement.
{"formula": "Ag3ScCl6", "space_group": "R-3", "property": "orbital make-up of the electronic states", "method": {"name": "r²SCAN, with Löwdin's projections of the states", "program": "our DFT code", "known_error": "In our tests on 61 crystals, our DFT code and VASP agreed within 0.05 eV on a centre and 1 point on a share nine times in ten, but another choice of orbitals often changes a share by 10 to 60% of itself, and typically moves a centre by 0.1 eV, or by 0.3 for an early metal's d and 0.7 for a metal's p."}, "notes": ["Our DFT code projects the states on free atoms' orbitals, made orthogonal by Löwdin's method, and our own script averages over energy, so counts and shares are approximate.", "A shell's centre is the mean energy of the middle 80% of its filled states, over all its element's atoms, and its marks are the means around their 10% and 90% points. Its count includes its share of the bonds, so a formally empty shell has one too.", "Energies are from the valence-band top, and states are counted down to −12 eV, or −17 for Sc 3d and Cl 3p. A shell may have gaps between its marks, so its centre is a mean and needn't be a level. Weight in a distant band can pull a mark far out, and the centre too.", "The shares of the highest filled and the lowest empty state are means over any states that are degenerate with them. Those within 0.3 eV can differ, since a flatter band nearby can outweigh that state.", "The rest of the states lies in shells that aren't named, such as most elements' outer s, or in no orbital, as between the atoms. Most metals' empty p shells aren't projected on, so their neighbours' counts and shares take in part of that weight.", "The d shell of Sc is wide enough to take in part of the neighbours' states, so its weight in the filled states can be too high.", "The remaining notes are on the crystal's structure and ground state.", "r²SCAN puts Cu's and Ag's filled d levels too high, so such a compound's gap is typically 1 to 2 eV too narrow, and can close."], "structure": {"cell": {"a": 6.806, "c": 17.672}, "sites": [["Ag", "3a", 0, 0, 0], ["Ag", "6c", 0, 0, 0.2929], ["Sc", "3b", 0, 0, 0.5], ["Cl", "18f", 0.0212, 0.3091, 0.5821]], "relaxed_in": "r²SCAN", "starting_structure": "a calculated one, made by putting other elements into a structure from the Materials Project or the Crystallography Open Database and relaxing it with the learned potential PET-OMat"}, "values": {"filled_shells": {"Ag 4d": {"electrons_per_atom": 9.9, "centre_eV": -1.56, "lower_mark_eV": -3.3, "upper_mark_eV": -0.4}, "Sc 3d": {"electrons_per_atom": 1.5, "centre_eV": null, "lower_mark_eV": null, "upper_mark_eV": -0.7}, "Cl 3p": {"electrons_per_atom": 5.5, "centre_eV": -2.69, "lower_mark_eV": -4.0, "upper_mark_eV": -0.6}}, "shares_within_0.3_eV_of_the_valence_band_top_percent": {"Ag 4d": 50, "Cl 3p": 48, "Sc 3d": 1, "the rest": 1}, "shares_within_0.3_eV_of_the_conduction_band_bottom_percent": {"Sc 3d": 84, "Cl 3p": 7, "Ag 4d": 1, "the rest": 8}, "shares_of_the_highest_filled_state_percent": {"Cl 3p": 50, "Ag 4d": 49, "the rest": 1}, "shares_of_the_lowest_empty_state_percent": {"Sc 3d": 78, "Cl 3p": 4, "Ag 4d": 1, "the rest": 17}}, "ground_state": {"method": "r²SCAN", "program": "our DFT code", "energy_above_hull_meV_per_atom": 14, "magnetic_order": "none"}, "notes_on_the_results": {"notes": ["Part of Sc 3d lies far down, among the s bands, which pull its lower mark down to −11.4 eV, and can pull its centre too, which comes out at −3.47 eV, so neither is given as a value."]}, "run_times": {"this_property": ["Our DFT code, r²SCAN single point with density of states (10 atoms, 5×5×5 k-mesh, 10×10×10 k-mesh for the density of states): 22 s on 16 vCPUs (Intel Xeon)."]}}